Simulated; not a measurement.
{"formula": "LaRhSn3", "space_group": "P2/m", "property": "optical response and colour of a metal", "method": {"name": "r²SCAN", "program": "dft", "known_error": "In our tests on 21 metals, its reflectance near 633 nm missed the measured one by 4 percentage points in the median, but by 19 to 28 in copper, TiN and AuAl₂, and in an earlier test by 38 in VN."}, "notes": ["The spectrum is that of independent particles, without local fields or spin–orbit coupling. The free electrons' damping isn't calculated, but taken as 0.1 eV. The transitions between bands are smeared by 0.1 eV, and their lifetimes, which would smooth peaks and dips, are left out.", "A reflectance is a flat surface's at normal incidence, and the colour is that of its mirror reflection in daylight. They and ε are means over polarisations. The film is free-standing and has that mean ε, and the sunlight is AM1.5G. The sphere is far smaller than the wavelength, and a value for a range is a mean over photon energy. The dip is the lowest clear local minimum from 390 to 750 nm, and its place is only rough.", "r²SCAN misplaces the f levels of La, so the transitions from or to them are unreliable.", "The lowest plasmon is taken as the first energy at which ε₁ rises through zero with an ε₂ under 2, or under 5 if that zero is sharp. The strongest peak of energy loss can lie far higher. Over 8 eV ε₁ often grazes zero, so the plasmon can be many eV wide, and another zero could have counted. Its energy hasn't been tested against measurement."], "caution": "The crystal's structure or ground state is in some doubt; see the notes after the results.", "structure": {"cell": {"a": 4.585, "b": 4.542, "c": 12.545, "beta": 100.51}, "sites": [["La", "2m", 0.1675, 0, 0.3337], ["Rh", "2n", 0.39, 0.5, 0.7772], ["Sn", "2m", 0.4415, 0, 0.8846], ["Sn", "2n", 0.0573, 0.5, 0.1164], ["Sn", "2n", 0.2846, 0.5, 0.5695]], "relaxed_in": "r²SCAN", "starting_structure": "a calculated one from the Alexandria database"}, "values": {"unscreened_plasma_energy_of_free_electrons_eV": 3.67, "least_unscreened_plasma_energy_over_polarisations_eV": 2.7, "polarisation_of_plasmon_and_onset": "in the direction in which the crystal conducts best", "lowest_plasmon_eV": 12.91, "interband_onset_eV": null, "reflectance_percent": {"450 nm": 45, "550 nm": 46, "633 nm": 49, "650 nm": 49}, "permittivity_at_633_nm": {"ε1": 4.2, "ε2": 17}, "dip_in_reflectance": {"wavelength_nm": 480, "reflectance_percent": 43}, "interband_ε2": {"0.5 eV": 38, "0.75 eV": 19, "1 eV": 14, "1.25 eV": 15, "1.5 eV": 17, "2 eV": 17, "3 eV": 16, "5 eV": 9.7}, "colour_CIELAB": {"L*": 73, "a*": 2, "b*": 2, "C*": 2}, "sunlight_absorbed_by_an_opaque_piece_percent": 50, "daylight_through_a_10_nm_film_percent": 29, "width_of_hyperbolic_range_eV": 0.0, "absorption_of_a_small_sphere_in_water_um2_per_um3": {"400 to 700 nm": 14, "700 to 1350 nm": 6.8}, "mean_interband_ε2_from_800_to_2500_nm": 18}, "ground_state": {"method": "r²SCAN", "program": "dft", "energy_above_hull_meV_per_atom": 26, "magnetic_order": "none"}, "notes_on_the_results": {"notes": ["The free electrons' plasma energy is 3.67 eV (4.3 along b, 3.9 along a and 2.7 perpendicular to the ab plane). The plasmon is given for light polarised in the direction in which the crystal conducts best. That polarisation's ε₁ first rises through zero at 1.06 eV, but with an ε₂ of 15 that is too damped to count as a plasmon. The lowest zero that is sharp, or has little loss, is the plasmon at 12.91 eV.", "Up to 8 eV, the mean ε₂ of the transitions between bands has a local peak of 18 at 1.8 eV. For light polarised in the direction in which the crystal conducts best, the ε₂ of the transitions between bands is already over 1 at 0.3 eV, the lowest energy that is looked at, so no onset is given. A clear window, in which it stays under 1 just above the plasmon, is looked for only where the plasmon lies under 5 eV.", "At 633 nm, depending on the polarisation, the reflectance runs from 46 to 50%, a contrast of 5 points by the unrounded values.", "The absorption of a small sphere of it in water has no strong, clear peak between 0.5 and 5 eV, but rises to 54 μm² per μm³ by 5 eV. The sphere's plasmon needs ε₁ near −3.5 and a small ε₂.", "From 3.29 eV to 4.06 eV, ε₁ is negative for one polarisation and positive for another, and that is the widest of several such stretches. But to count as hyperbolic it has to be larger in size than ε₂ in both, and no such range is 0.05 eV wide. Within that stretch it comes nearest at 3.92 eV, where ε is −2.0 + 13i perpendicular to the ab plane and 1.8 + 12i along b.", "The remaining notes are on the crystal's structure and ground state.", "The crystal's structure is within 0.1 Å of space group Cmmm.", "Another structure of this formula, one built by analogy with a form of LaRhGe₃, in space group I4mm, lies 20 meV per atom below the crystal."]}, "run_times": {"this_property": ["r²SCAN single point with independent-particle optics (10 atoms, 240 k-points, 120-point k-mesh for the optics, 177 bands, k·p interpolation between the k-points): 1.9 min on 16 vCPUs (Intel Xeon)."]}}